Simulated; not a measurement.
{"material": "Ta(110) on LiTaO₃(10−10) (lithium niobate structure)", "family": "metal films on oxides and halides", "design": {"metal": "Ta(110)", "substrate": "LiTaO3(10-10)"}, "interface": "Ta(110) on LiTaO₃(10−10) (lithium niobate structure)", "metal_structure": "bcc", "model": "A clean film on a clean face, at 0 K. It is strained to a common cell with at least six of its atoms to a layer, and never to a smaller one or a multiple of that, even where the two lattices match, so it usually meets the face at many different sites. The work of adhesion is the work to part them, or twice the metal's surface energy if that is less. The contact angle follows from it by the Young–Dupré equation.", "method": "r²SCAN+rVV10 with PAW at 450 eV, in the DFT code. The learned potential PET-MAD searched for the face's reconstruction and the film's placing, and DFT relaxed the lowest that it found, with the ceramic's lower half held and the film's outer layers rigid. There is no dipole correction. Each material's crystal and surface energy, and an insulator's band edges, were calculated once beforehand, and aren't among this design's timed runs.", "check_against_measurements": {"summary": "The work of adhesion was compared with published wetting, mostly read at second hand (Harding 1970, Ogino 1973, Li 1992, Gladkikh 2015, and others). Nearly all is of liquid drops, whose works were divided by 0.78, the median ratio of the liquids' measured tensions to the calculated surface energies. On 46 pairs, changes were 0.73 J/m² off, against 0.84 for predicting none, but changes of substrate alone were no better than predicting none, and Fe, Co and Ni on silica came out about 1 J/m² too low. So the least change is supported only for a change of metal. A single contact angle, fitted to all pairs, does better, at 0.60. Pairs that reacted in the laboratory were left out, though some are allowed here, such as Ti on MgO. The angle was not scored, and the height and the barrier are unchecked. Three pairs that were found later, on Y₂O₃ and BaTiO₃, were missed by 0.4 to 0.6 J/m², and leave those figures nearly as they are. Only 16 of the listed crystals were compared, so the rest are unchecked, as are films of Sb, Bi and compounds.", "properties": {"work of adhesion": {"bar": "missed, with an error in a change of 0.73 J/m² where at most 0.45 was allowed, and 73% of signs right where 80% were needed", "least_change_taken_as_resolved": "0.8 J/m²"}}, "failed": {"a work of adhesion's change between two substrates": "an error in a change of 0.68 J/m², against a bar of 0.45 and 0.60 for predicting no change"}}, "warnings": ["A barrier below about 1 eV may be no barrier at all, since r²SCAN's Fermi level stops near its own conduction edge, which lies up to 0.8 eV below HSE06's.", "There is no Hubbard U, and no spin unless the metal is a magnet, so electrons that pass to the oxide's cations are poorly described."], "work_of_adhesion_J_per_m2": 2.23, "work_to_part_J_per_m2": 2.23, "work_to_part_before_sides_relax_J_per_m2": 4.5, "work_to_part_by_PET_MAD_J_per_m2": 1.76, "given_back_as_sides_relax_J_per_m2": {"film": 0.24, "ceramic": 2.03}, "contact_angle_degrees": 103, "metal_surface_energy_J_per_m2": 2.86, "ceramic_surface_energy_mean_of_both_faces_J_per_m2": 1.66, "first_layer_above_highest_ceramic_atom_angstrom": 1.29, "first_layer_to_nearest_ceramic_atom": {"Ta–O": {"least_angstrom": 2.02, "mean_angstrom": 2.27, "film_atoms": 18, "film_atoms_near_the_least": 16, "near_means_within_angstrom": 0.35}, "Ta–Li": {"least_angstrom": 2.69, "mean_angstrom": 3.27, "film_atoms": 18, "film_atoms_near_the_least": 8, "near_means_within_angstrom": 0.35}, "Ta–Ta": {"least_angstrom": 2.65, "mean_angstrom": 3.16, "film_atoms": 18, "film_atoms_near_the_least": 6, "near_means_within_angstrom": 0.35}}, "in_the_top_angstrom_of_a_cell_of_the_bare_face": "4 O and 2 Li", "area_angstrom2": 140.8, "film_principal_strains": [0.0349, -0.0156], "angle_as_laid_between_film_shortest_in_plane_bond_and_face_shortest_repeat_degrees": 15.1, "k_mesh": [3, 2, 1], "electron_barrier_with_HSE06_edges_eV": 0.75, "ceramic_HSE06_gap_on_its_mesh_eV": 5.48, "barrier_range_over_the_middle_atoms_eV": 1.14, "barrier_definition": "The bulk's HSE06 conduction edge, lined up on the electrostatic potential at the slab's middle atoms, less the slab's r²SCAN+rVV10 Fermi level. The range is the span of those atoms' line-ups. That span is between single sites of a thin, relaxed slab, and isn't the mean's error. In 173 test designs the innermost atoms alone moved the mean by at most about 0.25 eV.", "bulk_HSE06_and_r2SCAN_edges_seconds_on_16_CPUs": 25, "crystals": ["LiTaO₃ is indexed in R3c, with a = 5.116 Å, c = 13.763 Å, as DFT relaxed it. It started from the Crystallography Open Database's entry 2101846, which PET-MAD relaxed first."], "structure_relaxed_by_PET_MAD": {"cell_angstrom": [[-3.565, 9.59, 0.0], [-12.901, -4.795, 0.0], [0.0, 0.0, 28.516]], "elements": ["O", "O", "O", "O", "O", "O", "O", "O", "Li", "Li", "Li", "Li", "Ta", "Ta", "Ta", "Ta", "O", "O", "O", "O", "O", "O", "O", "O", "O", "O", "O", "O", "Li", "Li", "Li", "Li", "Ta", "Ta", "Ta", "Ta", "O", "O", "O", "O", "O", "O", "O", "O", "O", "O", "O", "O", "Li", "Li", "Li", "Li", "Ta", "Ta", "Ta", "Ta", "O", "O", "O", "O", "O", "O", "O", "O", "O", "O", "O", "O", "Li", "Li", "Li", "Li", "Ta", "Ta", "Ta", "Ta", "O", "O", "O", "O", "O", "O", "O", "O", "O", "O", "O", "O", "Li", "Li", "Li", "Li", "Ta", "Ta", "Ta", "Ta", "O", "O", "O", "O", "O", "O", "O", "O", "O", "O", "O", "O", "Li", "Li", "Li", "Li", "Ta", "Ta", "Ta", "Ta", "O", "O", "O", "O", "Ta", "Ta", "Ta", "Ta", "Ta", "Ta", "Ta", "Ta", "Ta", "Ta", "Ta", "Ta", "Ta", "Ta", "Ta", "Ta", "Ta", "Ta", "Ta", "Ta", "Ta", "Ta", "Ta", "Ta", "Ta", "Ta", "Ta", "Ta", "Ta", "Ta", "Ta", "Ta", "Ta", "Ta", "Ta", "Ta", "Ta", "Ta", "Ta", "Ta", "Ta", "Ta", "Ta", "Ta", "Ta", "Ta", "Ta", "Ta", "Ta", "Ta", "Ta", "Ta", "Ta", "Ta", "Ta", "Ta", "Ta", "Ta", "Ta", "Ta", "Ta", "Ta", "Ta", "Ta", "Ta", "Ta", "Ta", "Ta", "Ta", "Ta", "Ta", "Ta"], "positions_angstrom": [[-14.288, -0.324, 5.5], [-16.07, 4.471, 5.5], [-6.363, -1.895, 5.5], [-8.145, 2.9, 5.5], [-5.072, 1.772, 6.428], [-6.854, 6.567, 6.428], [-10.917, -2.257, 6.429], [-12.699, 2.538, 6.429], [-4.537, -1.643, 6.149], [-6.32, 3.152, 6.149], [-14.524, 5.474, 6.149], [-12.741, 0.679, 6.149], [-10.691, 6.73, 6.781], [-8.908, 1.935, 6.781], [-0.813, -0.092, 6.781], [-2.596, 4.704, 6.781], [-9.426, 0.166, 6.499], [-11.209, 4.961, 6.499], [-2.361, 0.91, 6.499], [-4.143, 5.705, 6.499], [-8.408, -1.944, 7.792], [-10.19, 2.851, 7.792], [-2.968, 3.173, 7.793], [-4.751, 7.968, 7.793], [-12.737, -3.861, 8.012], [-14.519, 0.934, 8.012], [-7.499, 1.798, 8.012], [-9.281, 6.593, 8.012], [-1.18, 2.362, 8.211], [-2.962, 7.157, 8.211], [-7.583, -0.162, 8.21], [-9.366, 4.633, 8.21], [-3.961, 1.321, 7.727], [-5.744, 6.116, 7.727], [-10.369, -1.19, 7.727], [-12.152, 3.605, 7.727], [-4.291, -0.567, 7.999], [-6.073, 4.228, 7.999], [-11.852, 0.025, 8.0], [-13.634, 4.82, 8.0], [-5.011, 1.967, 9.244], [-6.793, 6.762, 9.244], [-10.742, -2.364, 9.244], [-12.524, 2.431, 9.244], [-9.138, 0.026, 9.415], [-10.92, 4.821, 9.415], [-2.234, 1.204, 9.415], [-4.017, 5.999, 9.415], [-8.635, -3.21, 9.463], [-10.417, 1.586, 9.463], [-2.185, -0.812, 9.463], [-3.967, 3.983, 9.463], [-11.43, -4.249, 9.463], [-13.212, 0.546, 9.463], [-4.98, -1.851, 9.463], [-6.762, 2.944, 9.463], [-13.529, -1.327, 9.662], [-15.312, 3.468, 9.662], [-6.443, -0.639, 9.662], [-8.226, 4.156, 9.662], [-12.698, -3.636, 10.798], [-14.469, 1.093, 10.803], [-7.342, 1.738, 10.845], [-9.119, 6.482, 10.796], [-3.945, -0.824, 10.85], [-5.78, 4.004, 10.901], [-11.792, 0.355, 10.957], [-13.568, 5.228, 10.885], [-4.422, 1.08, 10.854], [-7.05, 5.588, 10.846], [-11.639, -1.632, 10.749], [-12.538, 3.502, 10.859], [-7.978, -0.144, 10.868], [-9.804, 4.525, 10.919], [-1.597, 2.092, 10.914], [-3.293, 6.922, 10.842], [-8.392, -2.045, 11.188], [-10.307, 2.671, 11.233], [-3.134, 3.287, 11.237], [-4.851, 8.043, 11.127], [-9.228, 0.485, 12.303], [-11.161, 5.217, 12.149], [-2.128, 0.76, 12.187], [-3.848, 5.609, 12.281], [-13.817, -1.55, 12.558], [-15.403, 3.15, 12.527], [-6.675, -0.424, 12.513], [-8.526, 4.272, 12.395], [-3.769, 9.506, 12.569], [-1.987, 4.735, 12.245], [-6.554, -2.376, 12.291], [-8.207, 2.404, 12.523], [-6.338, 8.341, 12.396], [-4.735, 3.874, 12.518], [-9.261, -3.299, 12.405], [-11.055, 1.176, 12.512], [-4.631, 1.918, 12.69], [-6.851, 6.511, 12.6], [-10.924, -2.283, 12.483], [-12.402, 2.579, 12.703], [-4.1, -0.595, 13.704], [-6.316, 3.768, 13.69], [-11.618, -0.019, 13.928], [-13.243, 4.992, 13.932], [-8.59, -2.251, 13.929], [-10.298, 2.229, 14.494], [-3.728, 3.876, 14.434], [-5.013, 8.236, 13.837], [-8.232, -0.435, 13.652], [-10.887, 3.987, 13.553], [-2.745, 1.927, 13.527], [-3.737, 6.883, 13.627], [-12.397, -2.019, 13.712], [-13.959, 3.186, 13.764], [-5.643, 0.672, 13.776], [-7.742, 5.261, 13.949], [-12.753, -3.826, 14.211], [-13.84, 1.345, 14.682], [-7.454, 1.29, 14.559], [-9.682, 5.376, 14.429], [-15.579, 11.354, 15.769], [-15.176, 8.561, 16.081], [-15.07, 5.521, 15.943], [-14.968, 2.539, 16.18], [-17.975, 9.25, 15.901], [-17.714, 6.308, 16.073], [-17.667, 3.299, 15.797], [-17.195, 0.4, 16.015], [-20.486, 7.121, 15.987], [-20.351, 4.196, 15.813], [-19.88, 1.326, 16.353], [-23.269, 7.859, 15.712], [-23.005, 4.832, 16.256], [-22.612, 1.913, 15.995], [-22.465, -0.968, 15.974], [-25.622, 5.775, 15.953], [-12.457, 7.623, 15.854], [-12.484, 4.596, 16.062], [-10.813, 2.807, 18.273], [-14.063, 9.512, 18.334], [-13.811, 6.551, 18.293], [-13.556, 3.631, 18.331], [-16.831, 10.273, 18.272], [-16.543, 7.357, 18.305], [-16.306, 4.451, 18.278], [-16.024, 1.455, 18.383], [-19.283, 8.148, 18.264], [-19.04, 5.24, 18.301], [-18.718, 2.349, 18.416], [-22.05, 8.939, 18.268], [-21.745, 6.043, 18.345], [-21.492, 3.079, 18.35], [-21.26, 0.114, 18.356], [-24.509, 6.809, 18.28], [-24.256, 3.842, 18.388], [-23.959, 0.929, 18.28], [-15.6, 11.351, 20.686], [-15.326, 8.42, 20.686], [-15.053, 5.49, 20.686], [-14.779, 2.56, 20.686], [-18.07, 9.22, 20.686], [-17.797, 6.289, 20.686], [-17.523, 3.359, 20.686], [-17.25, 0.428, 20.686], [-20.541, 7.088, 20.686], [-20.268, 4.158, 20.686], [-19.994, 1.228, 20.686], [-23.285, 7.888, 20.686], [-23.012, 4.957, 20.686], [-22.738, 2.027, 20.686], [-22.465, -0.904, 20.686], [-25.756, 5.756, 20.686], [-12.582, 7.621, 20.686], [-12.308, 4.691, 20.686], [-10.8, 2.826, 23.016], [-14.091, 9.486, 23.016], [-13.817, 6.556, 23.016], [-13.544, 3.625, 23.016], [-16.835, 10.285, 23.016], [-16.562, 7.355, 23.016], [-16.288, 4.424, 23.016], [-16.015, 1.494, 23.016], [-19.306, 8.154, 23.016], [-19.032, 5.224, 23.016], [-18.759, 2.293, 23.016], [-22.05, 8.953, 23.016], [-21.776, 6.023, 23.016], [-21.503, 3.092, 23.016], [-21.23, 0.162, 23.016], [-24.521, 6.822, 23.016], [-24.247, 3.892, 23.016], [-23.974, 0.961, 23.016]]}, "structure_relaxed_by_DFT": {"cell_angstrom": [[-3.565, 9.59, 0.0], [-12.901, -4.795, 0.0], [0.0, 0.0, 28.516]], "elements": ["O", "O", "O", "O", "O", "O", "O", "O", "Li", "Li", "Li", "Li", "Ta", "Ta", "Ta", "Ta", "O", "O", "O", "O", "O", "O", "O", "O", "O", "O", "O", "O", "Li", "Li", "Li", "Li", "Ta", "Ta", "Ta", "Ta", "O", "O", "O", "O", "O", "O", "O", "O", "O", "O", "O", "O", "Li", "Li", "Li", "Li", "Ta", "Ta", "Ta", "Ta", "O", "O", "O", "O", "O", "O", "O", "O", "O", "O", "O", "O", "Li", "Li", "Li", "Li", "Ta", "Ta", "Ta", "Ta", "O", "O", "O", "O", "O", "O", "O", "O", "O", "O", "O", "O", "Li", "Li", "Li", "Li", "Ta", "Ta", "Ta", "Ta", "O", "O", "O", "O", "O", "O", "O", "O", "O", "O", "O", "O", "Li", "Li", "Li", "Li", "Ta", "Ta", "Ta", "Ta", "O", "O", "O", "O", "Ta", "Ta", "Ta", "Ta", "Ta", "Ta", "Ta", "Ta", "Ta", "Ta", "Ta", "Ta", "Ta", "Ta", "Ta", "Ta", "Ta", "Ta", "Ta", "Ta", "Ta", "Ta", "Ta", "Ta", "Ta", "Ta", "Ta", "Ta", "Ta", "Ta", "Ta", "Ta", "Ta", "Ta", "Ta", "Ta", "Ta", "Ta", "Ta", "Ta", "Ta", "Ta", "Ta", "Ta", "Ta", "Ta", "Ta", "Ta", "Ta", "Ta", "Ta", "Ta", "Ta", "Ta", "Ta", "Ta", "Ta", "Ta", "Ta", "Ta", "Ta", "Ta", "Ta", "Ta", "Ta", "Ta", "Ta", "Ta", "Ta", "Ta", "Ta", "Ta"], "positions_angstrom": [[-14.288, -0.324, 5.5], [-16.07, 4.471, 5.5], [-6.363, -1.895, 5.5], [-8.145, 2.9, 5.5], [-5.072, 1.772, 6.428], [-6.854, 6.567, 6.428], [-10.917, -2.257, 6.429], [-12.699, 2.538, 6.429], [-4.537, -1.643, 6.149], [-6.32, 3.152, 6.149], [-14.524, 5.474, 6.149], [-12.741, 0.679, 6.149], [-10.691, 6.73, 6.781], [-8.908, 1.935, 6.781], [-0.813, -0.092, 6.781], [-2.596, 4.704, 6.781], [-9.426, 0.166, 6.499], [-11.209, 4.961, 6.499], [-2.361, 0.91, 6.499], [-4.143, 5.705, 6.499], [-8.408, -1.944, 7.792], [-10.19, 2.851, 7.792], [-2.968, 3.173, 7.793], [-4.751, 7.968, 7.793], [-12.737, -3.861, 8.012], [-14.519, 0.934, 8.012], [-7.499, 1.798, 8.012], [-9.281, 6.593, 8.012], [-1.18, 2.362, 8.211], [-2.962, 7.157, 8.211], [-7.583, -0.162, 8.21], [-9.366, 4.633, 8.21], [-3.961, 1.321, 7.727], [-5.744, 6.116, 7.727], [-10.369, -1.19, 7.727], [-12.152, 3.605, 7.727], [-4.291, -0.567, 7.999], [-6.073, 4.228, 7.999], [-11.852, 0.025, 8.0], [-13.634, 4.82, 8.0], [-5.011, 1.967, 9.244], [-6.793, 6.762, 9.244], [-10.742, -2.364, 9.244], [-12.524, 2.431, 9.244], [-9.138, 0.026, 9.415], [-10.92, 4.821, 9.415], [-2.234, 1.204, 9.415], [-4.017, 5.999, 9.415], [-8.635, -3.21, 9.463], [-10.417, 1.586, 9.463], [-2.185, -0.812, 9.463], [-3.967, 3.983, 9.463], [-11.43, -4.249, 9.463], [-13.212, 0.546, 9.463], [-4.98, -1.851, 9.463], [-6.762, 2.944, 9.463], [-13.529, -1.327, 9.662], [-15.312, 3.468, 9.662], [-6.443, -0.639, 9.662], [-8.226, 4.156, 9.662], [-12.697, -3.634, 10.784], [-14.476, 1.098, 10.783], [-7.35, 1.746, 10.83], [-9.132, 6.485, 10.793], [-3.94, -0.828, 10.814], [-5.783, 4.03, 10.849], [-11.798, 0.366, 10.919], [-13.567, 5.216, 10.849], [-4.444, 1.043, 10.836], [-7.062, 5.568, 10.849], [-11.627, -1.596, 10.728], [-12.549, 3.502, 10.866], [-7.973, -0.154, 10.885], [-9.815, 4.51, 10.931], [-1.612, 2.097, 10.925], [-3.312, 6.936, 10.851], [-8.382, -2.067, 11.147], [-10.29, 2.662, 11.203], [-3.126, 3.304, 11.19], [-4.856, 8.068, 11.079], [-9.236, 0.442, 12.278], [-11.2, 5.155, 12.151], [-2.156, 0.783, 12.184], [-3.856, 5.613, 12.252], [-13.847, -1.544, 12.547], [-15.409, 3.152, 12.497], [-6.667, -0.406, 12.459], [-8.525, 4.275, 12.372], [-3.787, 9.493, 12.608], [-2.008, 4.736, 12.217], [-6.547, -2.346, 12.36], [-8.166, 2.408, 12.612], [-6.338, 8.329, 12.4], [-4.747, 3.868, 12.504], [-9.26, -3.285, 12.4], [-11.04, 1.182, 12.536], [-4.68, 1.927, 12.579], [-6.818, 6.495, 12.59], [-10.916, -2.289, 12.411], [-12.399, 2.585, 12.652], [-4.111, -0.618, 13.654], [-6.328, 3.794, 13.638], [-11.633, -0.089, 13.855], [-13.428, 5.063, 13.944], [-8.483, -2.295, 13.873], [-10.28, 2.119, 14.338], [-3.701, 3.847, 14.343], [-4.98, 8.279, 13.778], [-8.184, -0.43, 13.621], [-10.884, 3.887, 13.527], [-2.694, 2.125, 13.481], [-3.746, 6.902, 13.582], [-12.381, -2.025, 13.666], [-13.954, 3.193, 13.742], [-5.596, 0.685, 13.769], [-7.764, 5.274, 13.942], [-12.816, -3.798, 14.216], [-13.806, 1.356, 14.648], [-7.45, 1.303, 14.477], [-9.707, 5.356, 14.402], [-15.598, 11.377, 15.803], [-15.127, 8.521, 16.059], [-15.018, 5.516, 15.866], [-14.998, 2.504, 16.123], [-17.966, 9.213, 15.874], [-17.733, 6.314, 15.997], [-17.664, 3.294, 15.774], [-17.198, 0.432, 15.927], [-20.479, 7.084, 15.943], [-20.37, 4.174, 15.793], [-19.875, 1.318, 16.323], [-23.273, 7.841, 15.673], [-23.015, 4.845, 16.204], [-22.607, 1.942, 15.947], [-22.464, -0.962, 15.957], [-25.656, 5.773, 15.86], [-12.443, 7.624, 15.83], [-12.421, 4.597, 16.013], [-10.788, 2.785, 18.212], [-14.024, 9.494, 18.275], [-13.786, 6.53, 18.218], [-13.525, 3.6, 18.246], [-16.796, 10.251, 18.217], [-16.522, 7.348, 18.23], [-16.277, 4.435, 18.186], [-16.018, 1.431, 18.31], [-19.253, 8.124, 18.189], [-19.027, 5.218, 18.217], [-18.691, 2.32, 18.342], [-22.026, 8.911, 18.193], [-21.723, 6.016, 18.273], [-21.486, 3.077, 18.285], [-21.243, 0.094, 18.286], [-24.479, 6.812, 18.215], [-24.238, 3.834, 18.301], [-23.937, 0.912, 18.202], [-15.572, 11.328, 20.547], [-15.298, 8.398, 20.547], [-15.024, 5.468, 20.547], [-14.751, 2.538, 20.547], [-18.042, 9.197, 20.547], [-17.769, 6.267, 20.547], [-17.495, 3.337, 20.547], [-17.222, 0.406, 20.547], [-20.513, 7.066, 20.547], [-20.24, 4.136, 20.547], [-19.966, 1.206, 20.547], [-23.257, 7.865, 20.547], [-22.984, 4.935, 20.547], [-22.71, 2.005, 20.547], [-22.437, -0.926, 20.547], [-25.728, 5.734, 20.547], [-12.554, 7.599, 20.547], [-12.28, 4.669, 20.547], [-10.772, 2.804, 22.877], [-14.063, 9.464, 22.877], [-13.789, 6.533, 22.877], [-13.516, 3.603, 22.877], [-16.807, 10.263, 22.877], [-16.533, 7.333, 22.877], [-16.26, 4.402, 22.877], [-15.986, 1.472, 22.877], [-19.278, 8.132, 22.877], [-19.004, 5.201, 22.877], [-18.731, 2.271, 22.877], [-22.022, 8.931, 22.877], [-21.748, 6.001, 22.877], [-21.475, 3.07, 22.877], [-21.201, 0.14, 22.877], [-24.493, 6.8, 22.877], [-24.219, 3.869, 22.877], [-23.946, 0.939, 22.877]]}, "run_times": ["search of a film's placings with PET-MAD (192 atoms): 351 s on 16 vCPUs (AMD EPYC).", "r²SCAN+rVV10 relaxation of a slab, 6 runs (72 to 192 atoms): 109 to 1,372 s each on 16 vCPUs (AMD EPYC).", "r²SCAN+rVV10 levels of a slab (192 atoms): 314 s on 16 vCPUs (AMD EPYC)."]}